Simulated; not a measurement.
{"material": "WGe₂ on BeTe(110)", "family": "semiconductors under one contact", "design": {"semiconductor": "BeTe", "face": "(110)", "contact": "WGe2"}, "name": "WGe₂ on BeTe(110)", "semiconductor": "BeTe", "semiconductor_face": "(110)", "contact": "WGe2", "contact_structure": "MoSi₂ type", "contact_space_group": "I4/mmm", "spin": "none, so any magnetic order is left out", "terminating_element": null, "segregated_element": null, "method": "Periodic cells of alternating semiconductor and contact, each with two interfaces and its own orientation of the contact, which takes the strain. The learned potential PET-MAD chose each cell's endings and arrangement. Our DFT code then relaxed all but the semiconductor's middle in r²SCAN (PAW, 480 eV). A barrier joins r²SCAN's Fermi level to the bulk's HSE06 band edges through the electrostatic potential in that middle, with spin–orbit coupling in the valence edge. It and the interface energy are means of the cell's two interfaces. The interface energy is against the bulk semiconductor and the strained contact, whose strain energy is the learned potential's, at the chemical potentials given, which are in the middle of any range that is left free, and against the pure element for any added atoms. That with no reservoir has each cell at the potentials that favour it least, of those that the two crystals allow. A relaxation has settled once its forces are under 0.12 eV/Å and the next step promises under 0.03 eV, or once they are under 0.35 eV/Å and two steps have gained under 0.03 eV.", "check_against_measurements": {"summary": "The calculated electron barriers were compared with 84 published values, for cleanly laid metals and a few silicides on 16 semiconductors, and their difference between two semiconductors under one contact was 0.42 eV off (root mean square), or 0.38 eV without two partly finished cases. Diamond, SiC, GaN and ZnO were then set aside, as their barriers had been 0.6 to 1.2 eV off in separate checks of changing the contact, and on the other eleven it was 0.30 eV off, against 0.58 eV for predicting none, with barriers that were 0.16 eV too low on average, and nearly 0.4 eV on ZnS, ZnTe and CdTe. The difference between two contacts on one III–V crystal was worse than predicting none, and so was that between two nitrides or other such compounds on Si or Ge. On Ge, counting a later comparison, six of the seven contacts that were calculated under 0.35 eV measure 0.49 to 0.60. The ordered alloys, InAs, GaSb, AlSb, AlP, BP, BAs, BeTe, CdSe, the polar faces of CdS, compound contacts on any of these but Si and Ge, hole barriers, interface energies and the effect of changing the face are unchecked.", "properties": {"electron barrier": {"bar": "missed, with an error in a change of 0.42 eV, against a bar of 0.40 and 1.50 for predicting no change, once two partly finished cases are counted", "least_change_taken_as_resolved": "0.45 eV"}}, "failed": {"a barrier's change between two contacts on one III–V crystal": "an error in a change of 0.22 eV, against a bar of 0.40 and 0.17 for predicting no change", "a barrier's change between two nitrides or other such compounds on Si or Ge": "an error in a change of 0.36 eV, against a bar of 0.40 and 0.26 for predicting no change"}}, "notes": ["every interface is clean and at 0 K; the search lets the outer 3 to 4 Å of each crystal mix, which for a reactive metal can take up most or all of the contact, as that may be only 11 Å thick", "the search is short and can miss the lowest arrangement, and the barriers have no image lowering or band bending", "the k-mesh is shifted to leave out the zone's centre, so states at a band's very edge aren't sampled; a negative barrier means that the Fermi level lies in the band, and its size is rough", "VASP supplied the band edges' small steps from the k-mesh to the true extrema, and the spin–orbit shift"], "electron_barrier_eV": 1.74, "hole_barrier_eV": 0.67, "hse06_band_gap_eV": 2.41, "interface_energy_J_per_m2": 1.34, "interface_energy_with_no_reservoir_J_per_m2": 1.4, "values_are": "means over the cells", "cells_without_a_result": 0, "barrier_standard_error_eV": 0.08, "barrier_standard_error_is": "from the difference between a cell's two interfaces", "chemical_potentials_against_the_elements_eV": {"Be": -0.47, "Te": -0.47, "W": 0.13, "Ge": 0.13}, "cells": [{"contact_face": "(101)", "contact_strains_percent": [5.1, -2.0], "area_angstrom2": 90.6, "formula": "Be55Ge58Te56W24", "electron_barrier_eV": 1.93, "hole_barrier_eV": 0.48, "interface_energy_J_per_m2": 1.27, "rough_electron_barriers_at_the_semiconductors_upper_and_lower_faces_from_the_field_in_its_middle_eV": [1.82, 2.03], "k_mesh": [4, 2, 1], "largest_force_eV_per_angstrom": 0.071, "relaxation_settled": true, "thickest_mixed_layer_angstrom": 0.0, "contact_atoms": 82, "contact_atoms_over_3.6_angstrom_from_the_semiconductors": 64, "structure_from_the_learned_potential": {"lattice_angstrom": [[4.002, 5.66, 0.0], [-12.007, 5.66, 0.0], [-2.592, 0.26, 43.268]], "species": ["Ge", "Ge", "Ge", "Ge", "Ge", "Ge", "W", "W", "W", "W", "W", "W", "Ge", "Ge", "Ge", "Ge", "Ge", "Ge", "Ge", "Ge", "Ge", "Ge", "Ge", "Ge", "Te", "Te", "Be", "Be", "Te", "Te", "Be", "Te", "Te", "Be", "Te", "Be", "Be", "Te", "Be", "Be", "Be", "Be", "Be", "Te", "Te", "Te", "Te", "Te", "Te", "Te", "Te", "Be", "Be", "Be", "Be", "Te", "Te", "Te", "Te", "Be", "Be", "Be", "Be", "Te", "Te", "Te", "Te", "Be", "Be", "Be", "Be", "Te", "Te", "Te", "Te", "Be", "Be", "Be", "Be", "Te", "Te", "Te", "Te", "Be", "Be", "Be", "Be", "Te", "Te", "Te", "Te", "Be", "Be", "Be", "Be", "Te", "Te", "Te", "Te", "Be", "Be", "Be", "Be", "Te", "Te", "Te", "Te", "Be", "Be", "Be", "Be", "Be", "Be", "Be", "Be", "Te", "Te", "Te", "Te", "Te", "Te", "Be", "Be", "Te", "Be", "Te", "Be", "Be", "Be", "Te", "Be", "Te", "Te", "Te", "Be", "Ge", "Ge", "Ge", "Ge", "Ge", "Ge", "Ge", "Ge", "Ge", "Ge", "W", "W", "W", "W", "W", "W", "Ge", "Ge", "Ge", "Ge", "Ge", "Ge", "Ge", "Ge", "Ge", "Ge", "Ge", "Ge", "W", "W", "W", "W", "W", "W", "Ge", "Ge", "Ge", "Ge", "Ge", "Ge", "Ge", "Ge", "Ge", "Ge", "Ge", "Ge", "W", "W", "W", "W", "W", "W", "Ge", "Ge", "Ge", "Ge", "Ge", "Ge"], "cartesian_positions_angstrom": [[-3.56, 9.167, -17.284], [-2.903, 2.575, -17.268], [-5.536, 6.35, -17.204], [-0.89, 5.433, -17.189], [-10.178, 7.384, -17.032], [-8.302, 10.02, -16.948], [-0.423, 2.973, -16.32], [-7.601, 7.652, -16.228], [1.657, 5.884, -16.241], [-9.633, 4.897, -16.214], [-5.045, 3.898, -16.251], [-3.063, 6.732, -16.209], [-2.438, 4.289, -15.304], [-7.18, 5.214, -15.27], [0.091, 0.651, -15.23], [-5.162, 8.244, -15.233], [-0.252, 7.174, -15.141], [1.118, 4.016, -14.534], [-4.496, 5.52, -14.243], [-9.059, 8.033, -14.115], [-2.222, 8.159, -14.2], [-1.754, 1.962, -14.119], [-9.913, 5.585, -13.696], [-6.519, 7.03, -13.559], [-0.245, 4.62, -12.299], [-7.837, 10.024, -12.169], [-1.895, 2.895, -12.017], [-2.086, 8.59, -11.975], [-4.014, 4.201, -11.906], [-8.133, 4.228, -11.836], [-6.078, 8.436, -11.752], [-9.989, 7.211, -10.133], [-1.942, 1.441, -10.059], [0.067, 5.691, -10.107], [-2.001, 7.088, -10.044], [-11.897, 5.744, -10.013], [-4.013, 5.687, -9.954], [-6.056, 7.002, -9.867], [-8.147, 5.696, -9.888], [-10.004, 8.46, -8.057], [-1.963, 2.832, -8.022], [-2.01, 8.492, -8.007], [-6.03, 8.506, -7.955], [0.021, 4.274, -8.062], [-8.01, 9.925, -8.033], [-3.986, 4.226, -7.996], [-8.026, 4.222, -7.958], [-6.004, 7.075, -6.004], [-2.001, 7.075, -6.004], [-10.006, 7.075, -6.004], [-2.001, 1.415, -6.004], [-8.005, 5.66, -6.004], [-4.002, 5.66, -6.004], [0.0, 0.0, -6.004], [0.0, 5.66, -6.004], [-8.005, 4.245, -4.002], [-4.002, 4.245, -4.002], [-8.005, 9.905, -4.002], [0.0, 4.245, -4.002], [-6.004, 8.49, -4.002], [-6.004, 2.83, -4.002], [2.001, 2.83, -4.002], [-2.001, 2.83, -4.002], [-6.004, 7.075, -2.001], [-2.001, 7.075, -2.001], [-10.006, 7.075, -2.001], [-2.001, 1.415, -2.001], [-8.005, 5.66, -2.001], [-4.002, 5.66, -2.001], [0.0, 0.0, -2.001], [0.0, 5.66, -2.001], [-8.005, 4.245, 0.0], [-4.002, 4.245, 0.0], [-8.005, 9.905, 0.0], [0.0, 4.245, 0.0], [-6.004, 8.49, 0.0], [-6.004, 2.83, 0.0], [2.001, 2.83, 0.0], [-2.001, 2.83, 0.0], [-6.004, 7.075, 2.001], [-2.001, 7.075, 2.001], [-10.006, 7.075, 2.001], [-2.001, 1.415, 2.001], [-8.005, 5.66, 2.001], [-4.002, 5.66, 2.001], [0.0, 0.0, 2.001], [0.0, 5.66, 2.001], [-8.005, 4.245, 4.002], [-4.002, 4.245, 4.002], [-8.005, 9.905, 4.002], [0.0, 4.245, 4.002], [-6.004, 8.49, 4.002], [-6.004, 2.83, 4.002], [2.001, 2.83, 4.002], [-2.001, 2.83, 4.002], [-6.004, 7.075, 6.004], [-2.001, 7.075, 6.004], [-10.006, 7.075, 6.004], [-2.001, 1.415, 6.004], [-8.005, 5.66, 6.004], [-4.002, 5.66, 6.004], [0.0, 0.0, 6.004], [0.0, 5.66, 6.004], [0.005, 4.241, 7.992], [-8.005, 9.91, 8.002], [-4.014, 4.246, 8.005], [-8.004, 4.231, 8.018], [-2.008, 2.843, 7.987], [-9.997, 8.488, 7.995], [-6.011, 8.483, 8.012], [-2.006, 8.476, 8.015], [-8.014, 11.353, 9.982], [0.015, 5.657, 9.984], [-4.029, 5.652, 10.012], [-8.0, 5.625, 10.036], [-2.01, 1.442, 9.984], [-9.985, 7.062, 9.99], [-2.005, 7.047, 10.026], [-6.025, 7.078, 10.033], [0.048, 4.226, 11.964], [-8.036, 9.975, 11.994], [-2.0, 2.88, 11.965], [-9.965, 8.487, 11.971], [-4.043, 4.244, 12.019], [-6.08, 8.535, 12.019], [-8.014, 4.186, 12.058], [-2.0, 8.438, 12.046], [-4.112, 5.759, 13.929], [0.102, 5.586, 13.966], [-9.909, 7.044, 13.94], [-7.959, 11.394, 13.999], [-2.004, 1.548, 13.991], [-6.119, 7.138, 14.028], [-1.958, 6.886, 14.04], [-7.958, 5.494, 14.158], [-7.006, 3.687, 15.748], [-4.68, 4.805, 15.882], [0.033, 4.383, 15.917], [-7.455, 10.231, 15.941], [-2.887, 3.14, 16.312], [1.639, 2.499, 16.406], [-8.628, 5.059, 16.852], [-6.324, 7.678, 16.87], [-1.767, 6.755, 16.962], [2.755, 5.836, 16.995], [-3.921, 8.178, 17.942], [-8.525, 9.054, 18.017], [-10.65, 6.166, 18.025], [-6.006, 5.293, 17.994], [-1.299, 4.355, 18.024], [0.688, 7.025, 18.046], [-3.472, 5.631, 18.698], [-5.327, 2.924, 18.788], [-0.683, 1.967, 18.823], [1.246, 4.634, 18.873], [-8.077, 6.642, 18.913], [-6.05, 9.445, 18.938], [-2.836, 3.196, 19.914], [-8.178, 10.797, 19.964], [-7.482, 4.155, 19.923], [-0.862, 6.071, 19.976], [-10.148, 7.952, 19.954], [-5.437, 7.007, 19.94], [-9.632, 5.532, 21.001], [-2.965, 7.417, 20.986], [1.705, 6.463, 21.006], [-7.62, 8.367, 21.015], [-4.974, 4.578, 20.974], [-0.292, 3.646, 20.996], [0.235, 1.239, 22.01], [-5.092, 8.783, 21.995], [-0.415, 7.838, 21.987], [2.242, 4.065, 22.02], [-7.098, 5.952, 21.969], [-2.44, 4.996, 21.973], [-1.808, 2.562, 22.995], [-7.154, 10.114, 22.995], [-6.485, 3.498, 22.956], [0.19, 5.385, 23.004], [-9.146, 7.278, 23.002], [-4.477, 6.33, 22.972], [-8.609, 4.859, 24.008], [-1.945, 6.744, 24.01], [2.736, 5.816, 24.039], [-6.605, 7.689, 24.018], [-3.947, 3.926, 23.985], [0.725, 2.98, 24.019], [-10.774, 6.241, 25.056], [-4.085, 8.083, 25.033], [0.634, 7.12, 25.032], [-8.794, 9.09, 25.06], [-6.088, 5.263, 25.002], [-1.398, 4.328, 25.059]]}, "structure_relaxed_in_r2scan": {"lattice_angstrom": [[4.002, 5.66, 0.0], [-12.007, 5.66, 0.0], [-2.62, 0.334, 43.248]], "species": ["Ge", "Ge", "Ge", "Ge", "Ge", "Ge", "W", "W", "W", "W", "W", "W", "Ge", "Ge", "Ge", "Ge", "Ge", "Ge", "Ge", "Ge", "Ge", "Ge", "Ge", "Ge", "Te", "Te", "Be", "Be", "Te", "Te", "Be", "Te", "Te", "Be", "Te", "Be", "Be", "Te", "Be", "Be", "Be", "Be", "Be", "Te", "Te", "Te", "Te", "Te", "Te", "Te", "Te", "Be", "Be", "Be", "Be", "Te", "Te", "Te", "Te", "Be", "Be", "Be", "Be", "Te", "Te", "Te", "Te", "Be", "Be", "Be", "Be", "Te", "Te", "Te", "Te", "Be", "Be", "Be", "Be", "Te", "Te", "Te", "Te", "Be", "Be", "Be", "Be", "Te", "Te", "Te", "Te", "Be", "Be", "Be", "Be", "Te", "Te", "Te", "Te", "Be", "Be", "Be", "Be", "Te", "Te", "Te", "Te", "Be", "Be", "Be", "Be", "Be", "Be", "Be", "Be", "Te", "Te", "Te", "Te", "Te", "Te", "Be", "Be", "Te", "Be", "Te", "Be", "Be", "Be", "Te", "Be", "Te", "Te", "Te", "Be", "Ge", "Ge", "Ge", "Ge", "Ge", "Ge", "Ge", "Ge", "Ge", "Ge", "W", "W", "W", "W", "W", "W", "Ge", "Ge", "Ge", "Ge", "Ge", "Ge", "Ge", "Ge", "Ge", "Ge", "Ge", "Ge", "W", "W", "W", "W", "W", "W", "Ge", "Ge", "Ge", "Ge", "Ge", "Ge", "Ge", "Ge", "Ge", "Ge", "Ge", "Ge", "W", "W", "W", "W", "W", "W", "Ge", "Ge", "Ge", "Ge", "Ge", "Ge"], "cartesian_positions_angstrom": [[-3.547, 9.131, -17.27], [-2.917, 2.538, -17.284], [-5.531, 6.318, -17.185], [-0.872, 5.391, -17.241], [-10.188, 7.347, -17.038], [-8.268, 10.033, -16.955], [-0.469, 2.957, -16.357], [-7.602, 7.654, -16.253], [1.639, 5.873, -16.271], [-9.626, 4.882, -16.208], [-5.071, 3.864, -16.248], [-3.052, 6.724, -16.165], [-2.458, 4.291, -15.36], [-7.194, 5.157, -15.219], [0.078, 0.651, -15.159], [-5.196, 8.247, -15.216], [-0.322, 7.127, -15.203], [1.104, 3.988, -14.567], [-4.515, 5.51, -14.259], [-9.062, 7.993, -14.115], [-2.251, 8.121, -14.159], [-1.745, 1.856, -14.132], [-9.941, 5.57, -13.68], [-6.593, 7.05, -13.567], [-0.274, 4.615, -12.32], [-7.835, 10.024, -12.112], [-1.927, 2.878, -12.057], [-2.085, 8.591, -11.949], [-4.034, 4.237, -11.91], [-8.106, 4.221, -11.78], [-6.062, 8.448, -11.757], [-9.984, 7.207, -10.09], [-1.956, 1.442, -10.073], [0.062, 5.673, -10.086], [-1.986, 7.08, -10.028], [-11.901, 5.763, -9.975], [-4.004, 5.712, -9.942], [-6.045, 7.021, -9.862], [-8.126, 5.71, -9.863], [-10.001, 8.472, -8.037], [-1.971, 2.83, -8.027], [-2.003, 8.49, -8.004], [-6.022, 8.516, -7.95], [0.018, 4.266, -8.05], [-8.009, 9.931, -8.02], [-3.985, 4.23, -8.003], [-8.013, 4.226, -7.949], [-6.004, 7.075, -6.004], [-2.001, 7.075, -6.004], [-10.006, 7.075, -6.004], [-2.001, 1.415, -6.004], [-8.005, 5.66, -6.004], [-4.002, 5.66, -6.004], [0.0, 0.0, -6.004], [0.0, 5.66, -6.004], [-8.005, 4.245, -4.002], [-4.002, 4.245, -4.002], [-8.005, 9.905, -4.002], [0.0, 4.245, -4.002], [-6.004, 8.49, -4.002], [-6.004, 2.83, -4.002], [2.001, 2.83, -4.002], [-2.001, 2.83, -4.002], [-6.004, 7.075, -2.001], [-2.001, 7.075, -2.001], [-10.006, 7.075, -2.001], [-2.001, 1.415, -2.001], [-8.005, 5.66, -2.001], [-4.002, 5.66, -2.001], [0.0, 0.0, -2.001], [0.0, 5.66, -2.001], [-8.005, 4.245, 0.0], [-4.002, 4.245, 0.0], [-8.005, 9.905, 0.0], [0.0, 4.245, 0.0], [-6.004, 8.49, 0.0], [-6.004, 2.83, 0.0], [2.001, 2.83, 0.0], [-2.001, 2.83, 0.0], [-6.004, 7.075, 2.001], [-2.001, 7.075, 2.001], [-10.006, 7.075, 2.001], [-2.001, 1.415, 2.001], [-8.005, 5.66, 2.001], [-4.002, 5.66, 2.001], [0.0, 0.0, 2.001], [0.0, 5.66, 2.001], [-8.005, 4.245, 4.002], [-4.002, 4.245, 4.002], [-8.005, 9.905, 4.002], [0.0, 4.245, 4.002], [-6.004, 8.49, 4.002], [-6.004, 2.83, 4.002], [2.001, 2.83, 4.002], [-2.001, 2.83, 4.002], [-6.004, 7.075, 6.004], [-2.001, 7.075, 6.004], [-10.006, 7.075, 6.004], [-2.001, 1.415, 6.004], [-8.005, 5.66, 6.004], [-4.002, 5.66, 6.004], [0.0, 0.0, 6.004], [0.0, 5.66, 6.004], [0.004, 4.238, 7.992], [-8.001, 9.907, 7.998], [-4.01, 4.247, 8.008], [-7.998, 4.232, 8.017], [-2.009, 2.837, 7.991], [-9.996, 8.487, 7.995], [-6.004, 8.481, 8.011], [-2.0, 8.474, 8.016], [-8.013, 11.351, 9.974], [0.016, 5.648, 9.986], [-4.018, 5.641, 10.022], [-7.985, 5.626, 10.032], [-2.01, 1.433, 9.983], [-9.976, 7.053, 9.984], [-1.999, 7.042, 10.028], [-6.008, 7.074, 10.029], [0.048, 4.194, 11.949], [-8.018, 9.965, 11.971], [-2.0, 2.844, 11.98], [-9.956, 8.488, 11.948], [-4.036, 4.232, 12.028], [-6.045, 8.552, 11.989], [-7.983, 4.194, 12.06], [-1.978, 8.434, 12.043], [-4.128, 5.759, 13.949], [0.117, 5.516, 13.971], [-9.903, 7.027, 13.915], [-7.928, 11.348, 13.979], [-1.991, 1.498, 13.998], [-6.109, 7.173, 14.001], [-1.935, 6.842, 14.001], [-7.926, 5.511, 14.146], [-6.958, 3.656, 15.731], [-4.674, 4.772, 15.871], [-0.008, 4.247, 15.891], [-7.482, 10.183, 15.938], [-2.928, 3.138, 16.357], [1.647, 2.441, 16.381], [-8.589, 5.011, 16.853], [-6.258, 7.639, 16.86], [-1.729, 6.724, 16.914], [2.772, 5.835, 17.045], [-3.887, 8.175, 17.976], [-8.509, 9.037, 18.022], [-10.639, 6.143, 18.049], [-5.988, 5.268, 18.026], [-1.282, 4.342, 18.046], [0.752, 7.038, 18.131], [-3.461, 5.641, 18.692], [-5.332, 2.902, 18.78], [-0.676, 1.951, 18.88], [1.251, 4.637, 18.91], [-8.071, 6.641, 18.901], [-6.059, 9.444, 18.927], [-2.832, 3.221, 19.938], [-8.174, 10.782, 19.962], [-7.476, 4.162, 19.93], [-0.865, 6.087, 19.961], [-10.144, 7.942, 19.961], [-5.453, 7.018, 19.929], [-9.625, 5.544, 21.0], [-2.967, 7.416, 20.983], [1.725, 6.475, 21.007], [-7.646, 8.372, 21.02], [-4.961, 4.604, 20.972], [-0.31, 3.655, 20.987], [0.232, 1.257, 22.016], [-5.113, 8.809, 21.98], [-0.432, 7.858, 21.969], [2.238, 4.09, 22.018], [-7.104, 5.982, 21.975], [-2.445, 5.013, 21.966], [-1.82, 2.576, 23.009], [-7.171, 10.131, 22.982], [-6.496, 3.513, 22.942], [0.179, 5.41, 22.992], [-9.154, 7.301, 22.998], [-4.495, 6.354, 22.936], [-8.622, 4.897, 23.993], [-1.973, 6.766, 23.984], [2.705, 5.84, 24.056], [-6.614, 7.721, 24.02], [-3.958, 3.972, 23.958], [0.698, 3.012, 23.98], [-10.776, 6.292, 25.072], [-4.114, 8.129, 24.994], [0.59, 7.179, 25.017], [-8.808, 9.123, 25.063], [-6.115, 5.311, 24.987], [-1.401, 4.359, 25.054]]}}, {"contact_face": "(101)", "contact_strains_percent": [4.7, -1.7], "area_angstrom2": 90.6, "formula": "Be56Ge60Te56W24", "electron_barrier_eV": 1.7, "hole_barrier_eV": 0.71, "interface_energy_J_per_m2": 1.25, "k_mesh": [4, 4, 1], "largest_force_eV_per_angstrom": 0.078, "relaxation_settled": true, "thickest_mixed_layer_angstrom": 0.0, "contact_atoms": 84, "contact_atoms_over_3.6_angstrom_from_the_semiconductors": 68, "structure_from_the_learned_potential": {"lattice_angstrom": [[8.005, 5.66, 0.0], [-8.005, 5.66, 0.0], [-1.426, -3.632, 43.84]], "species": ["Ge", "Ge", "Ge", "Ge", "Ge", "Ge", "W", "W", "W", "W", "W", "W", "Ge", "Ge", "Ge", "Ge", "Ge", "Ge", "Ge", "Ge", "Ge", "Ge", "Ge", "Ge", "Te", "Be", "Be", "Te", "Te", "Be", "Be", "Te", "Te", "Be", "Be", "Be", "Be", "Te", "Te", "Te", "Te", "Te", "Te", "Te", "Be", "Be", "Be", "Be", "Be", "Be", "Be", "Be", "Te", "Te", "Te", "Te", "Te", "Te", "Te", "Te", "Be", "Be", "Be", "Be", "Te", "Te", "Te", "Te", "Be", "Be", "Be", "Be", "Te", "Te", "Te", "Te", "Be", "Be", "Be", "Be", "Te", "Te", "Te", "Te", "Be", "Be", "Be", "Be", "Te", "Te", "Te", "Te", "Be", "Be", "Be", "Be", "Te", "Te", "Te", "Te", "Be", "Be", "Be", "Be", "Te", "Te", "Te", "Te", "Be", "Be", "Be", "Be", "Te", "Te", "Te", "Te", "Be", "Be", "Be", "Be", "Be", "Be", "Be", "Be", "Te", "Te", "Te", "Te", "Be", "Te", "Te", "Be", "Te", "Te", "Be", "Be", "Ge", "Ge", "Ge", "Ge", "Ge", "Ge", "Ge", "Ge", "Ge", "Ge", "Ge", "Ge", "W", "W", "W", "W", "W", "W", "Ge", "Ge", "Ge", "Ge", "Ge", "Ge", "Ge", "Ge", "Ge", "Ge", "Ge", "Ge", "W", "W", "W", "W", "W", "W", "Ge", "Ge", "Ge", "Ge", "Ge", "Ge", "Ge", "Ge", "Ge", "Ge", "Ge", "Ge", "W", "W", "W", "W", "W", "W", "Ge", "Ge", "Ge", "Ge", "Ge", "Ge"], "cartesian_positions_angstrom": [[-6.331, 5.248, -19.47], [-0.972, 9.089, -19.453], [-3.693, 7.203, -19.291], [0.347, 4.343, -19.391], [-2.307, 2.48, -19.331], [3.022, 6.259, -19.284], [1.846, 2.261, -18.447], [4.518, 4.135, -18.445], [7.194, 5.999, -18.419], [0.569, 6.823, -18.382], [3.293, 8.74, -18.336], [-2.029, 4.924, -18.269], [4.876, 6.608, -17.327], [-0.5, 2.76, -17.344], [2.072, 4.711, -17.326], [-5.938, 5.472, -17.102], [-1.173, 8.649, -17.083], [-2.904, 6.873, -16.75], [1.501, 8.329, -16.489], [-0.303, 5.404, -16.319], [-3.69, 4.276, -16.258], [2.972, 2.358, -16.147], [-0.103, 10.588, -16.02], [4.08, 4.567, -15.839], [-1.977, 1.654, -14.069], [-3.94, 5.412, -14.049], [-0.011, 5.72, -14.037], [2.006, 7.106, -14.025], [-2.052, 6.99, -13.924], [4.122, 5.822, -13.973], [7.881, 5.762, -13.948], [-5.933, 6.896, -13.839], [0.05, 4.237, -12.073], [1.973, 8.512, -12.013], [-2.043, 8.516, -11.976], [-1.969, 2.828, -11.985], [2.064, 2.845, -11.988], [4.016, 4.307, -12.015], [-0.038, 9.911, -12.021], [-3.994, 4.181, -11.968], [1.995, 7.079, -10.018], [-2.001, 7.063, -10.011], [6.023, 7.077, -9.99], [-5.995, 7.079, -9.993], [0.014, 5.648, -10.044], [-4.007, 5.653, -10.004], [4.012, 5.678, -9.992], [-0.001, 11.315, -9.998], [2.001, 8.487, -8.005], [-1.999, 8.485, -8.004], [-1.995, 2.831, -7.998], [2.002, 2.836, -7.994], [0.003, 4.25, -8.019], [4.006, 4.245, -8.004], [-4.0, 4.241, -8.003], [0.004, 9.899, -8.002], [2.001, 7.075, -6.004], [-2.001, 7.075, -6.004], [-2.001, 1.415, -6.004], [2.001, 1.415, -6.004], [-4.002, 5.66, -6.004], [-8.005, 5.66, -6.004], [0.0, 5.66, -6.004], [4.002, 5.66, -6.004], [-4.002, 4.245, -4.002], [0.0, 9.905, -4.002], [0.0, 4.245, -4.002], [4.002, 4.245, -4.002], [-2.001, 8.49, -4.002], [2.001, 2.83, -4.002], [2.001, 8.49, -4.002], [-2.001, 2.83, -4.002], [-2.001, 7.075, -2.001], [2.001, 1.415, -2.001], [2.001, 7.075, -2.001], [-2.001, 1.415, -2.001], [0.0, 0.0, -2.001], [4.002, 5.66, -2.001], [-4.002, 5.66, -2.001], [0.0, 5.66, -2.001], [0.0, 9.905, 0.0], [4.002, 4.245, 0.0], [-4.002, 4.245, 0.0], [0.0, 4.245, 0.0], [2.001, 2.83, 0.0], [-2.001, 2.83, 0.0], [-2.001, 8.49, 0.0], [2.001, 8.49, 0.0], [2.001, 1.415, 2.001], [-2.001, 1.415, 2.001], [-2.001, 7.075, 2.001], [2.001, 7.075, 2.001], [4.002, 5.66, 2.001], [0.0, 5.66, 2.001], [-8.005, 5.66, 2.001], [-4.002, 5.66, 2.001], [4.002, 4.245, 4.002], [0.0, 4.245, 4.002], [0.0, 9.905, 4.002], [-4.002, 4.245, 4.002], [-2.001, 2.83, 4.002], [2.001, 8.49, 4.002], [2.001, 2.83, 4.002], [-2.001, 8.49, 4.002], [-2.001, 1.415, 6.004], [2.001, 7.075, 6.004], [2.001, 1.415, 6.004], [-2.001, 7.075, 6.004], [0.0, 5.66, 6.004], [-4.002, 5.66, 6.004], [4.002, 5.66, 6.004], [0.0, 0.0, 6.004], [-4.001, 4.257, 8.011], [4.004, 4.223, 8.005], [-0.008, 4.249, 8.004], [-0.001, 9.904, 8.012], [-2.008, 2.834, 7.976], [2.003, 8.497, 7.985], [1.994, 2.828, 8.012], [-2.001, 8.467, 8.041], [-4.015, 5.702, 9.994], [-0.003, 11.346, 9.998], [3.986, 5.628, 9.998], [0.005, 5.67, 10.004], [5.982, 7.061, 9.953], [2.006, 7.061, 9.961], [-6.005, 7.087, 10.037], [-2.008, 7.085, 10.11], [-2.066, 2.916, 11.834], [0.012, 9.823, 11.928], [0.056, 4.135, 11.925], [2.091, 8.46, 11.938], [-4.039, 4.315, 11.995], [3.97, 4.373, 12.089], [-2.098, 8.566, 12.104], [2.15, 2.758, 12.103], [-1.926, 1.84, 13.747], [2.174, 7.279, 13.893], [0.265, 5.706, 14.125], [-5.516, 7.382, 14.229], [-0.381, 11.112, 14.292], [-2.331, 8.244, 14.394], [-4.425, 4.513, 14.939], [-2.159, 5.675, 15.022], [-0.069, 2.441, 15.275], [0.953, 8.872, 15.288], [2.43, 4.163, 15.34], [5.005, 6.018, 15.355], [-6.563, 5.741, 16.209], [-2.595, 2.89, 16.337], [-3.967, 7.656, 16.348], [-1.318, 9.62, 16.337], [2.721, 6.593, 16.411], [0.095, 4.724, 16.488], [0.216, 7.264, 17.245], [6.949, 6.401, 17.271], [2.945, 9.147, 17.299], [4.23, 4.447, 17.357], [1.628, 2.611, 17.388], [-2.4, 5.468, 17.436], [-0.96, 3.298, 18.376], [-4.915, 6.137, 18.282], [1.742, 5.228, 18.417], [-2.232, 8.068, 18.309], [4.432, 7.105, 18.34], [0.415, 9.945, 18.301], [3.319, 2.993, 19.409], [-0.71, 5.855, 19.404], [5.968, 4.912, 19.378], [1.955, 7.742, 19.362], [0.649, 1.106, 19.34], [-3.385, 3.972, 19.385], [-3.164, 6.48, 20.41], [0.857, 3.64, 20.427], [-0.466, 8.365, 20.382], [3.529, 5.53, 20.423], [-5.815, 4.588, 20.388], [-1.812, 1.755, 20.422], [-1.679, 4.387, 21.416], [-5.691, 7.229, 21.4], [1.004, 6.284, 21.422], [-3.005, 9.123, 21.396], [3.655, 8.163, 21.421], [-0.344, 11.003, 21.387], [2.546, 4.091, 22.437], [-1.461, 6.921, 22.431], [5.197, 5.985, 22.437], [1.22, 8.791, 22.444], [-0.121, 2.192, 22.42], [-4.116, 4.996, 22.447], [-3.924, 7.567, 23.453], [0.13, 4.678, 23.51], [-1.248, 9.429, 23.425], [2.789, 6.61, 23.55], [-6.565, 5.674, 23.436], [-2.6, 2.821, 23.55]]}, "structure_relaxed_in_r2scan": {"lattice_angstrom": [[8.005, 5.66, 0.0], [-8.005, 5.66, 0.0], [-1.333, -3.65, 43.841]], "species": ["Ge", "Ge", "Ge", "Ge", "Ge", "Ge", "W", "W", "W", "W", "W", "W", "Ge", "Ge", "Ge", "Ge", "Ge", "Ge", "Ge", "Ge", "Ge", "Ge", "Ge", "Ge", "Te", "Be", "Be", "Te", "Te", "Be", "Be", "Te", "Te", "Be", "Be", "Be", "Be", "Te", "Te", "Te", "Te", "Te", "Te", "Te", "Be", "Be", "Be", "Be", "Be", "Be", "Be", "Be", "Te", "Te", "Te", "Te", "Te", "Te", "Te", "Te", "Be", "Be", "Be", "Be", "Te", "Te", "Te", "Te", "Be", "Be", "Be", "Be", "Te", "Te", "Te", "Te", "Be", "Be", "Be", "Be", "Te", "Te", "Te", "Te", "Be", "Be", "Be", "Be", "Te", "Te", "Te", "Te", "Be", "Be", "Be", "Be", "Te", "Te", "Te", "Te", "Be", "Be", "Be", "Be", "Te", "Te", "Te", "Te", "Be", "Be", "Be", "Be", "Te", "Te", "Te", "Te", "Be", "Be", "Be", "Be", "Be", "Be", "Be", "Be", "Te", "Te", "Te", "Te", "Be", "Te", "Te", "Be", "Te", "Te", "Be", "Be", "Ge", "Ge", "Ge", "Ge", "Ge", "Ge", "Ge", "Ge", "Ge", "Ge", "Ge", "Ge", "W", "W", "W", "W", "W", "W", "Ge", "Ge", "Ge", "Ge", "Ge", "Ge", "Ge", "Ge", "Ge", "Ge", "Ge", "Ge", "W", "W", "W", "W", "W", "W", "Ge", "Ge", "Ge", "Ge", "Ge", "Ge", "Ge", "Ge", "Ge", "Ge", "Ge", "Ge", "W", "W", "W", "W", "W", "W", "Ge", "Ge", "Ge", "Ge", "Ge", "Ge"], "cartesian_positions_angstrom": [[-6.381, 5.181, -19.486], [-0.941, 9.003, -19.345], [-3.729, 7.173, -19.31], [0.315, 4.289, -19.431], [-2.354, 2.438, -19.389], [2.98, 6.219, -19.322], [1.835, 2.214, -18.464], [4.416, 4.14, -18.547], [7.159, 5.948, -18.404], [0.592, 6.716, -18.435], [3.296, 8.68, -18.339], [-2.018, 4.852, -18.235], [4.84, 6.591, -17.388], [-0.56, 2.694, -17.413], [2.055, 4.588, -17.399], [-6.006, 5.536, -17.15], [-1.788, 9.295, -16.867], [-2.702, 6.868, -16.728], [1.391, 8.242, -16.524], [-0.227, 5.454, -16.317], [-3.798, 4.307, -16.277], [3.055, 2.3, -16.193], [0.121, 10.323, -15.829], [3.937, 4.618, -15.804], [-1.939, 1.63, -14.036], [-3.942, 5.399, -14.062], [0.041, 5.673, -14.023], [2.008, 7.122, -14.018], [-2.012, 6.938, -13.914], [4.129, 5.871, -13.931], [7.928, 5.772, -13.905], [-5.896, 6.936, -13.852], [0.064, 4.222, -12.047], [1.991, 8.526, -11.998], [-2.01, 8.536, -11.981], [-1.949, 2.814, -11.969], [2.083, 2.857, -11.976], [4.04, 4.308, -12.017], [-0.011, 9.923, -11.987], [-3.973, 4.177, -11.971], [2.01, 7.078, -10.015], [-1.988, 7.068, -10.021], [6.034, 7.076, -9.972], [-5.98, 7.078, -9.99], [0.028, 5.652, -10.042], [-3.992, 5.656, -10.014], [4.027, 5.68, -9.991], [0.012, 11.322, -9.98], [2.011, 8.491, -8.005], [-1.993, 8.488, -8.007], [-1.988, 2.835, -7.994], [2.01, 2.836, -7.997], [0.01, 4.254, -8.016], [4.012, 4.247, -8.004], [-3.992, 4.246, -8.004], [0.01, 9.9, -7.995], [2.001, 7.075, -6.004], [-2.001, 7.075, -6.004], [-2.001, 1.415, -6.004], [2.001, 1.415, -6.004], [-4.002, 5.66, -6.004], [-8.005, 5.66, -6.004], [0.0, 5.66, -6.004], [4.002, 5.66, -6.004], [-4.002, 4.245, -4.002], [0.0, 9.905, -4.002], [0.0, 4.245, -4.002], [4.002, 4.245, -4.002], [-2.001, 8.49, -4.002], [2.001, 2.83, -4.002], [2.001, 8.49, -4.002], [-2.001, 2.83, -4.002], [-2.001, 7.075, -2.001], [2.001, 1.415, -2.001], [2.001, 7.075, -2.001], [-2.001, 1.415, -2.001], [0.0, 0.0, -2.001], [4.002, 5.66, -2.001], [-4.002, 5.66, -2.001], [0.0, 5.66, -2.001], [0.0, 9.905, 0.0], [4.002, 4.245, 0.0], [-4.002, 4.245, 0.0], [0.0, 4.245, 0.0], [2.001, 2.83, 0.0], [-2.001, 2.83, 0.0], [-2.001, 8.49, 0.0], [2.001, 8.49, 0.0], [2.001, 1.415, 2.001], [-2.001, 1.415, 2.001], [-2.001, 7.075, 2.001], [2.001, 7.075, 2.001], [4.002, 5.66, 2.001], [0.0, 5.66, 2.001], [-8.005, 5.66, 2.001], [-4.002, 5.66, 2.001], [4.002, 4.245, 4.002], [0.0, 4.245, 4.002], [0.0, 9.905, 4.002], [-4.002, 4.245, 4.002], [-2.001, 2.83, 4.002], [2.001, 8.49, 4.002], [2.001, 2.83, 4.002], [-2.001, 8.49, 4.002], [-2.001, 1.415, 6.004], [2.001, 7.075, 6.004], [2.001, 1.415, 6.004], [-2.001, 7.075, 6.004], [0.0, 5.66, 6.004], [-4.002, 5.66, 6.004], [4.002, 5.66, 6.004], [0.0, 0.0, 6.004], [-4.018, 4.263, 8.016], [3.988, 4.236, 8.004], [-0.024, 4.255, 7.997], [-0.023, 9.911, 8.009], [-2.025, 2.843, 7.981], [1.987, 8.511, 7.984], [1.982, 2.839, 8.011], [-2.021, 8.477, 8.042], [-4.043, 5.712, 10.005], [-0.036, 11.373, 9.986], [3.957, 5.65, 9.995], [-0.022, 5.705, 9.975], [5.95, 7.084, 9.958], [1.978, 7.079, 9.948], [-6.032, 7.092, 10.025], [-2.044, 7.092, 10.1], [-2.087, 2.93, 11.85], [-0.051, 9.854, 11.911], [0.011, 4.192, 11.883], [2.023, 8.458, 11.938], [-4.085, 4.286, 12.012], [3.917, 4.376, 12.074], [-2.152, 8.588, 12.093], [2.096, 2.764, 12.091], [-1.878, 1.838, 13.757], [2.102, 7.258, 13.857], [0.21, 5.702, 14.131], [-5.652, 7.32, 14.179], [-0.374, 11.106, 14.293], [-2.338, 8.32, 14.406], [-4.323, 4.473, 14.902], [-2.193, 5.778, 14.97], [0.007, 2.496, 15.2], [0.954, 8.875, 15.246], [2.493, 4.127, 15.407], [4.999, 6.032, 15.324], [-6.476, 5.686, 16.106], [-2.566, 2.881, 16.314], [-3.978, 7.698, 16.344], [-1.29, 9.651, 16.365], [2.727, 6.566, 16.388], [0.074, 4.728, 16.494], [0.262, 7.27, 17.211], [6.974, 6.418, 17.226], [2.95, 9.12, 17.255], [4.274, 4.452, 17.369], [1.626, 2.589, 17.376], [-2.369, 5.43, 17.415], [-0.925, 3.275, 18.376], [-4.879, 6.113, 18.246], [1.762, 5.183, 18.377], [-2.206, 8.035, 18.283], [4.46, 7.086, 18.301], [0.445, 9.928, 18.295], [3.339, 2.979, 19.407], [-0.682, 5.816, 19.399], [5.987, 4.893, 19.388], [1.992, 7.722, 19.356], [0.68, 1.074, 19.31], [-3.354, 3.942, 19.369], [-3.123, 6.443, 20.4], [0.896, 3.606, 20.413], [-0.431, 8.316, 20.371], [3.563, 5.5, 20.407], [-5.773, 4.552, 20.379], [-1.782, 1.716, 20.403], [-1.631, 4.338, 21.41], [-5.642, 7.196, 21.376], [1.049, 6.227, 21.402], [-2.959, 9.074, 21.363], [3.706, 8.116, 21.407], [-0.306, 10.956, 21.359], [2.596, 4.033, 22.418], [-1.412, 6.847, 22.424], [5.232, 5.934, 22.437], [1.265, 8.738, 22.453], [-0.065, 2.11, 22.362], [-4.059, 4.92, 22.45], [-3.844, 7.497, 23.439], [0.194, 4.627, 23.5], [-1.203, 9.348, 23.422], [2.843, 6.568, 23.564], [-6.532, 5.591, 23.36], [-2.547, 2.762, 23.562]]}}, {"contact_face": "(001)", "contact_strains_percent": [4.3, -1.7], "area_angstrom2": 68.0, "formula": "Be40Ge41Te42W18", "electron_barrier_eV": 1.77, "hole_barrier_eV": 0.64, "interface_energy_J_per_m2": 1.55, "rough_electron_barriers_at_the_semiconductors_upper_and_lower_faces_from_the_field_in_its_middle_eV": [2.07, 1.47], "k_mesh": [4, 4, 1], "largest_force_eV_per_angstrom": 0.1, "relaxation_settled": true, "thickest_mixed_layer_angstrom": 0.0, "contact_atoms": 59, "contact_atoms_over_3.6_angstrom_from_the_semiconductors": 47, "structure_from_the_learned_potential": {"lattice_angstrom": [[4.002, 5.66, 0.0], [-8.005, 5.66, 0.0], [-1.843, 5.399, 42.926]], "species": ["W", "W", "W", "W", "W", "W", "Ge", "Ge", "Ge", "Ge", "Ge", "Ge", "Ge", "Ge", "Be", "Te", "Te", "Te", "Be", "Te", "Be", "Be", "Be", "Te", "Te", "Te", "Be", "Te", "Te", "Be", "Be", "Be", "Be", "Be", "Te", "Te", "Te", "Te", "Te", "Te", "Be", "Be", "Be", "Te", "Te", "Te", "Be", "Be", "Be", "Te", "Te", "Te", "Be", "Be", "Be", "Te", "Te", "Te", "Be", "Be", "Be", "Te", "Te", "Te", "Be", "Be", "Be", "Te", "Te", "Te", "Be", "Be", "Be", "Te", "Te", "Te", "Be", "Be", "Be", "Te", "Te", "Te", "Be", "Be", "Be", "Be", "Be", "Te", "Be", "Te", "Te", "Be", "Be", "Te", "Te", "Te", "Ge", "Ge", "Ge", "Ge", "Ge", "Ge", "Ge", "Ge", "Ge", "W", "W", "W", "W", "W", "W", "Ge", "Ge", "Ge", "Ge", "Ge", "Ge", "Ge", "Ge", "Ge", "Ge", "Ge", "Ge", "W", "W", "W", "W", "W", "W", "Ge", "Ge", "Ge", "Ge", "Ge", "Ge", "Ge", "Ge", "Ge", "Ge", "Ge", "Ge"], "cartesian_positions_angstrom": [[-3.419, 8.803, -18.28], [-0.702, 6.873, -18.253], [1.98, 5.026, -18.247], [-5.364, 5.961, -18.253], [-0.026, 2.18, -18.237], [-2.629, 4.055, -18.193], [-3.035, 6.558, -16.975], [1.634, 7.366, -16.946], [-5.772, 8.351, -16.919], [-3.684, 11.117, -16.938], [-1.415, 8.882, -16.696], [-0.289, 4.675, -16.611], [-3.637, 4.521, -15.79], [-3.911, 11.243, -14.336], [-0.113, 5.514, -14.239], [1.858, 7.052, -14.131], [-5.84, 7.243, -14.047], [-1.926, 7.147, -13.966], [-3.888, 5.733, -13.896], [-0.029, 4.212, -12.121], [-2.019, 2.819, -12.023], [-6.03, 8.508, -11.979], [-1.936, 8.472, -11.954], [-3.985, 4.26, -11.958], [-3.975, 9.86, -11.926], [1.989, 7.051, -10.044], [-0.012, 5.619, -10.06], [-5.994, 7.083, -10.001], [-1.986, 7.062, -9.975], [-3.994, 11.354, -9.975], [-3.989, 5.66, -9.962], [-2.003, 2.817, -8.013], [-6.007, 8.494, -7.992], [-1.992, 8.489, -7.985], [-0.002, 4.236, -8.03], [-3.999, 9.904, -8.005], [-3.997, 4.236, -7.987], [-2.001, 7.075, -6.004], [-6.004, 7.075, -6.004], [-2.001, 1.415, -6.004], [-4.002, 5.66, -6.004], [-8.005, 5.66, -6.004], [0.0, 5.66, -6.004], [-4.002, 4.245, -4.002], [-4.002, 9.905, -4.002], [0.0, 4.245, -4.002], [-2.001, 8.49, -4.002], [-6.004, 8.49, -4.002], [-2.001, 2.83, -4.002], [-2.001, 7.075, -2.001], [-6.004, 7.075, -2.001], [-2.001, 1.415, -2.001], [-4.002, 5.66, -2.001], [-8.005, 5.66, -2.001], [0.0, 5.66, -2.001], [-4.002, 4.245, 0.0], [-4.002, 9.905, 0.0], [0.0, 4.245, 0.0], [-2.001, 8.49, 0.0], [-6.004, 8.49, 0.0], [-2.001, 2.83, 0.0], [-2.001, 7.075, 2.001], [-6.004, 7.075, 2.001], [-2.001, 1.415, 2.001], [-4.002, 5.66, 2.001], [-8.005, 5.66, 2.001], [0.0, 5.66, 2.001], [-4.002, 4.245, 4.002], [-4.002, 9.905, 4.002], [0.0, 4.245, 4.002], [-2.001, 8.49, 4.002], [-6.004, 8.49, 4.002], [-2.001, 2.83, 4.002], [-2.001, 7.075, 6.004], [-6.004, 7.075, 6.004], [-2.001, 1.415, 6.004], [-4.002, 5.66, 6.004], [-8.005, 5.66, 6.004], [0.0, 5.66, 6.004], [0.002, 4.255, 8.003], [-4.004, 4.244, 8.008], [-4.01, 9.905, 8.012], [-6.011, 8.506, 8.0], [-2.0, 2.836, 8.008], [-2.005, 8.49, 8.009], [0.011, 5.698, 9.978], [-4.039, 11.313, 10.018], [-6.011, 7.034, 9.96], [-3.996, 5.62, 10.054], [-2.013, 7.081, 10.01], [2.009, 7.105, 10.026], [-1.99, 2.97, 11.934], [-1.973, 8.587, 11.932], [-0.048, 4.45, 12.06], [-4.002, 4.33, 12.111], [-3.946, 10.038, 12.109], [-6.042, 8.361, 12.441], [-2.163, 7.35, 13.948], [-1.642, 2.115, 14.085], [-4.272, 7.07, 15.241], [-1.594, 5.227, 15.241], [3.407, 5.898, 15.192], [-2.159, 9.847, 15.25], [1.169, 3.307, 15.273], [0.27, 8.073, 15.296], [-1.174, 2.91, 16.619], [-6.518, 6.642, 16.674], [0.781, 5.7, 16.68], [-3.882, 4.73, 16.7], [-4.538, 9.437, 16.699], [-1.882, 7.565, 16.729], [3.122, 6.191, 17.854], [-2.209, 9.934, 17.94], [0.492, 8.041, 17.925], [1.129, 3.329, 17.923], [-4.19, 7.092, 17.943], [-1.526, 5.211, 17.921], [0.8, 5.684, 19.342], [-4.54, 9.473, 19.345], [-1.86, 7.571, 19.378], [-1.197, 2.858, 19.35], [-6.547, 6.636, 19.341], [-3.863, 4.738, 19.351], [-1.539, 5.217, 20.686], [1.134, 3.331, 20.691], [-4.21, 7.104, 20.687], [0.469, 8.047, 20.69], [3.128, 6.163, 20.668], [-2.206, 9.941, 20.675], [0.802, 5.671, 22.007], [-4.53, 9.459, 22.0], [-1.878, 7.596, 22.012], [-1.184, 2.86, 21.998], [-6.539, 6.629, 22.004], [-3.888, 4.739, 22.007], [-1.538, 5.244, 23.379], [1.163, 3.344, 23.512], [-4.209, 7.108, 23.384], [0.441, 8.029, 23.39], [3.142, 6.137, 23.377], [-2.202, 9.914, 23.495]]}, "structure_relaxed_in_r2scan": {"lattice_angstrom": [[4.002, 5.66, 0.0], [-8.005, 5.66, 0.0], [-1.88, 5.284, 42.946]], "species": ["W", "W", "W", "W", "W", "W", "Ge", "Ge", "Ge", "Ge", "Ge", "Ge", "Ge", "Ge", "Be", "Te", "Te", "Te", "Be", "Te", "Be", "Be", "Be", "Te", "Te", "Te", "Be", "Te", "Te", "Be", "Be", "Be", "Be", "Be", "Te", "Te", "Te", "Te", "Te", "Te", "Be", "Be", "Be", "Te", "Te", "Te", "Be", "Be", "Be", "Te", "Te", "Te", "Be", "Be", "Be", "Te", "Te", "Te", "Be", "Be", "Be", "Te", "Te", "Te", "Be", "Be", "Be", "Te", "Te", "Te", "Be", "Be", "Be", "Te", "Te", "Te", "Be", "Be", "Be", "Te", "Te", "Te", "Be", "Be", "Be", "Be", "Be", "Te", "Be", "Te", "Te", "Be", "Be", "Te", "Te", "Te", "Ge", "Ge", "Ge", "Ge", "Ge", "Ge", "Ge", "Ge", "Ge", "W", "W", "W", "W", "W", "W", "Ge", "Ge", "Ge", "Ge", "Ge", "Ge", "Ge", "Ge", "Ge", "Ge", "Ge", "Ge", "W", "W", "W", "W", "W", "W", "Ge", "Ge", "Ge", "Ge", "Ge", "Ge", "Ge", "Ge", "Ge", "Ge", "Ge", "Ge"], "cartesian_positions_angstrom": [[-3.405, 8.917, -18.23], [-0.691, 6.943, -18.191], [2.003, 5.143, -18.209], [-5.324, 6.126, -18.255], [0.006, 2.333, -18.205], [-2.561, 4.106, -18.166], [-3.074, 6.56, -17.045], [1.675, 7.447, -16.927], [-5.758, 8.493, -16.842], [-3.615, 11.236, -16.924], [-1.633, 8.609, -16.352], [-0.201, 4.745, -16.589], [-3.756, 4.494, -15.907], [-3.867, 11.127, -14.378], [-0.062, 5.523, -14.273], [1.914, 7.04, -14.166], [-5.87, 7.22, -14.062], [-1.934, 7.119, -13.907], [-3.921, 5.729, -13.991], [-0.013, 4.212, -12.137], [-2.018, 2.831, -12.06], [-6.019, 8.464, -11.967], [-1.97, 8.508, -11.916], [-3.987, 4.274, -12.013], [-4.009, 9.809, -11.816], [1.987, 7.059, -10.06], [-0.004, 5.618, -10.069], [-6.02, 7.045, -9.984], [-1.978, 7.051, -9.975], [-4.016, 11.314, -9.938], [-3.995, 5.66, -9.994], [-2.008, 2.817, -8.024], [-6.01, 8.479, -7.998], [-1.994, 8.486, -7.988], [-0.001, 4.235, -8.036], [-4.008, 9.891, -7.971], [-4.0, 4.243, -8.004], [-2.001, 7.075, -6.004], [-6.004, 7.075, -6.004], [-2.001, 1.415, -6.004], [-4.002, 5.66, -6.004], [-8.005, 5.66, -6.004], [0.0, 5.66, -6.004], [-4.002, 4.245, -4.002], [-4.002, 9.905, -4.002], [0.0, 4.245, -4.002], [-2.001, 8.49, -4.002], [-6.004, 8.49, -4.002], [-2.001, 2.83, -4.002], [-2.001, 7.075, -2.001], [-6.004, 7.075, -2.001], [-2.001, 1.415, -2.001], [-4.002, 5.66, -2.001], [-8.005, 5.66, -2.001], [0.0, 5.66, -2.001], [-4.002, 4.245, 0.0], [-4.002, 9.905, 0.0], [0.0, 4.245, 0.0], [-2.001, 8.49, 0.0], [-6.004, 8.49, 0.0], [-2.001, 2.83, 0.0], [-2.001, 7.075, 2.001], [-6.004, 7.075, 2.001], [-2.001, 1.415, 2.001], [-4.002, 5.66, 2.001], [-8.005, 5.66, 2.001], [0.0, 5.66, 2.001], [-4.002, 4.245, 4.002], [-4.002, 9.905, 4.002], [0.0, 4.245, 4.002], [-2.001, 8.49, 4.002], [-6.004, 8.49, 4.002], [-2.001, 2.83, 4.002], [-2.001, 7.075, 6.004], [-6.004, 7.075, 6.004], [-2.001, 1.415, 6.004], [-4.002, 5.66, 6.004], [-8.005, 5.66, 6.004], [0.0, 5.66, 6.004], [0.007, 4.258, 7.992], [-3.997, 4.25, 8.001], [-4.005, 9.903, 8.001], [-6.006, 8.502, 8.006], [-1.994, 2.846, 7.998], [-1.998, 8.499, 8.001], [0.014, 5.722, 9.947], [-4.024, 11.316, 10.0], [-5.999, 7.031, 9.975], [-3.984, 5.638, 10.03], [-2.007, 7.097, 9.995], [2.022, 7.11, 9.999], [-1.974, 2.991, 11.889], [-1.959, 8.593, 11.932], [-0.04, 4.483, 12.022], [-3.981, 4.328, 12.08], [-3.935, 10.05, 12.098], [-6.063, 8.417, 12.474], [-2.096, 7.329, 13.932], [-1.642, 2.143, 14.053], [-4.245, 7.143, 15.267], [-1.535, 5.222, 15.22], [3.409, 5.899, 15.177], [-2.24, 9.873, 15.223], [1.207, 3.19, 15.21], [0.227, 8.014, 15.265], [-1.175, 2.91, 16.57], [-6.514, 6.618, 16.697], [0.774, 5.691, 16.634], [-3.883, 4.749, 16.642], [-4.567, 9.423, 16.694], [-1.906, 7.573, 16.711], [3.12, 6.194, 17.852], [-2.22, 9.913, 17.917], [0.485, 8.038, 17.904], [1.111, 3.322, 17.906], [-4.201, 7.084, 17.957], [-1.527, 5.212, 17.906], [0.797, 5.692, 19.353], [-4.547, 9.467, 19.373], [-1.865, 7.579, 19.392], [-1.204, 2.862, 19.374], [-6.557, 6.633, 19.369], [-3.873, 4.733, 19.355], [-1.549, 5.223, 20.7], [1.137, 3.343, 20.727], [-4.224, 7.092, 20.695], [0.478, 8.056, 20.698], [3.123, 6.159, 20.667], [-2.203, 9.938, 20.703], [0.786, 5.666, 22.019], [-4.562, 9.457, 22.023], [-1.874, 7.596, 22.02], [-1.178, 2.875, 22.023], [-6.538, 6.654, 22.023], [-3.883, 4.737, 22.013], [-1.541, 5.236, 23.426], [1.153, 3.331, 23.66], [-4.218, 7.083, 23.407], [0.452, 8.041, 23.442], [3.152, 6.15, 23.372], [-2.195, 9.934, 23.503]]}}, {"contact_face": "(101)", "contact_strains_percent": [5.1, -2.0], "area_angstrom2": 90.6, "formula": "Be51Ge59Te52W24", "electron_barrier_eV": 1.58, "hole_barrier_eV": 0.83, "interface_energy_J_per_m2": 1.29, "rough_electron_barriers_at_the_semiconductors_upper_and_lower_faces_from_the_field_in_its_middle_eV": [1.68, 1.47], "k_mesh": [4, 2, 1], "largest_force_eV_per_angstrom": 0.077, "relaxation_settled": true, "thickest_mixed_layer_angstrom": 0.0, "contact_atoms": 83, "contact_atoms_over_3.6_angstrom_from_the_semiconductors": 62, "structure_from_the_learned_potential": {"lattice_angstrom": [[-4.002, 5.66, 0.0], [-12.007, -5.66, 0.0], [-4.887, -3.928, 41.286]], "species": ["Ge", "Ge", "Ge", "Ge", "Ge", "Ge", "W", "W", "W", "W", "W", "W", "Ge", "Ge", "Ge", "Ge", "Ge", "Ge", "Ge", "Ge", "Ge", "Ge", "Ge", "Ge", "Be", "Be", "Te", "Be", "Te", "Te", "Te", "Te", "Te", "Te", "Te", "Be", "Be", "Be", "Be", "Be", "Be", "Be", "Be", "Te", "Te", "Te", "Te", "Te", "Te", "Te", "Te", "Be", "Be", "Be", "Be", "Te", "Te", "Te", "Te", "Be", "Be", "Be", "Be", "Te", "Te", "Te", "Te", "Be", "Be", "Be", "Be", "Te", "Te", "Te", "Te", "Be", "Be", "Be", "Be", "Te", "Te", "Te", "Te", "Be", "Be", "Be", "Be", "Te", "Te", "Te", "Te", "Be", "Be", "Be", "Be", "Te", "Te", "Te", "Te", "Be", "Be", "Be", "Be", "Te", "Te", "Te", "Te", "Be", "Be", "Be", "Be", "Be", "Be", "Be", "Te", "Be", "Te", "Te", "Te", "Te", "Be", "Be", "Te", "Te", "Be", "Te", "Be", "Ge", "Ge", "Ge", "Ge", "Ge", "Ge", "Ge", "Ge", "Ge", "Ge", "Ge", "W", "W", "W", "W", "W", "W", "Ge", "Ge", "Ge", "Ge", "Ge", "Ge", "Ge", "Ge", "Ge", "Ge", "Ge", "Ge", "W", "W", "W", "W", "W", "W", "Ge", "Ge", "Ge", "Ge", "Ge", "Ge", "Ge", "Ge", "Ge", "Ge", "Ge", "Ge", "W", "W", "W", "W", "W", "W", "Ge", "Ge", "Ge", "Ge", "Ge", "Ge"], "cartesian_positions_angstrom": [[-12.446, 0.051, -17.306], [-6.428, 2.839, -17.171], [-9.114, -0.936, -17.131], [-5.819, -1.874, -17.136], [-3.118, 1.882, -17.114], [-11.715, -4.693, -17.101], [-11.252, -2.21, -16.247], [-14.593, -1.347, -16.242], [-7.88, -3.209, -16.149], [-1.89, -0.327, -16.111], [-8.47, 1.525, -16.102], [-5.23, 0.559, -16.11], [-3.978, -1.688, -15.246], [-4.678, 3.155, -15.172], [-13.285, -3.404, -15.124], [-7.331, -0.793, -15.073], [-12.787, 0.006, -14.88], [-10.207, -0.335, -14.724], [-15.735, 0.141, -14.347], [-9.878, -3.239, -14.291], [-10.226, 2.076, -14.15], [-6.613, 1.595, -14.081], [-3.437, 0.556, -14.041], [-1.948, 2.576, -12.438], [-6.149, 2.701, -12.057], [-9.944, -2.686, -12.062], [-4.106, 4.163, -12.02], [-10.084, 2.88, -12.01], [-7.96, -1.26, -12.014], [-11.946, -1.279, -11.968], [-4.023, -1.414, -11.974], [-10.004, -4.211, -10.087], [-10.022, 1.442, -10.022], [-5.998, 1.415, -9.989], [-1.969, 1.326, -9.976], [-3.932, 5.618, -10.016], [-8.013, 0.037, -9.979], [-4.017, -0.017, -9.975], [-12.033, 0.023, -9.953], [-10.014, -2.844, -8.026], [-5.994, 2.835, -7.994], [-10.024, 2.83, -8.002], [-1.977, 2.841, -7.992], [-3.981, 4.236, -8.012], [-8.018, -1.414, -8.007], [-12.002, -1.414, -7.991], [-4.003, -1.427, -7.995], [-2.001, 1.415, -6.004], [-10.006, -4.245, -6.004], [-10.006, 1.415, -6.004], [-6.004, 1.415, -6.004], [-12.007, 0.0, -6.004], [-8.005, 0.0, -6.004], [-4.002, 0.0, -6.004], [0.0, 0.0, -6.004], [-12.007, -1.415, -4.002], [-8.005, -1.415, -4.002], [-4.002, -1.415, -4.002], [-4.002, 4.245, -4.002], [-6.004, -2.83, -4.002], [-6.004, 2.83, -4.002], [-2.001, 2.83, -4.002], [-10.006, -2.83, -4.002], [-10.006, 1.415, -2.001], [-6.004, 1.415, -2.001], [-2.001, 1.415, -2.001], [-10.006, -4.245, -2.001], [-4.002, 0.0, -2.001], [0.0, 0.0, -2.001], [-12.007, 0.0, -2.001], [-8.005, 0.0, -2.001], [-4.002, -1.415, 0.0], [-4.002, 4.245, 0.0], [-12.007, -1.415, 0.0], [-8.005, -1.415, 0.0], [-2.001, 2.83, 0.0], [-10.006, -2.83, 0.0], [-6.004, -2.83, 0.0], [-6.004, 2.83, 0.0], [-2.001, 1.415, 2.001], [-10.006, -4.245, 2.001], [-10.006, 1.415, 2.001], [-6.004, 1.415, 2.001], [-12.007, 0.0, 2.001], [-8.005, 0.0, 2.001], [-4.002, 0.0, 2.001], [0.0, 0.0, 2.001], [-12.007, -1.415, 4.002], [-8.005, -1.415, 4.002], [-4.002, -1.415, 4.002], [-4.002, 4.245, 4.002], [-6.004, -2.83, 4.002], [-6.004, 2.83, 4.002], [-2.001, 2.83, 4.002], [-10.006, -2.83, 4.002], [-10.006, 1.415, 6.004], [-6.004, 1.415, 6.004], [-2.001, 1.415, 6.004], [-10.006, -4.245, 6.004], [-4.002, 0.0, 6.004], [0.0, 0.0, 6.004], [-12.007, 0.0, 6.004], [-8.005, 0.0, 6.004], [-12.021, -1.443, 7.968], [-4.011, 4.268, 8.024], [-7.996, -1.413, 8.018], [-4.004, -1.43, 8.014], [-10.001, -2.823, 7.988], [-2.034, 2.824, 8.0], [-5.993, 2.828, 7.999], [-10.01, 2.814, 8.026], [-12.01, -0.006, 9.91], [-3.994, 5.747, 9.998], [-4.039, -0.013, 9.997], [-9.974, -4.207, 9.99], [-7.996, -0.024, 10.031], [-2.054, 1.419, 10.029], [-10.019, 1.371, 10.037], [-5.997, 1.403, 10.017], [-11.984, -1.386, 11.882], [-2.033, 2.969, 11.909], [-5.934, 2.966, 11.843], [-4.16, -1.631, 11.925], [-4.022, 4.425, 12.04], [-10.025, -2.824, 12.05], [-7.968, -1.396, 12.07], [-10.221, 2.533, 12.228], [-10.82, 0.588, 13.864], [-10.167, -4.261, 13.908], [-1.449, 2.172, 13.978], [-6.409, 2.439, 14.013], [-3.965, 1.754, 14.185], [-7.447, 0.25, 14.363], [-3.982, -0.629, 14.389], [-10.387, 2.652, 14.942], [-4.431, 5.14, 15.02], [-9.795, -2.183, 15.037], [-13.184, -1.259, 15.079], [-12.519, 1.111, 15.988], [-11.871, -3.642, 15.996], [-9.309, 0.141, 16.073], [-3.137, 3.078, 16.157], [-6.471, 3.936, 16.11], [-5.876, -0.827, 16.113], [-5.288, 1.659, 16.809], [-8.536, 2.552, 16.828], [-2.064, 0.745, 16.887], [-7.964, -2.095, 16.989], [-11.335, -1.156, 17.016], [-14.662, -0.149, 17.051], [-10.047, -3.451, 18.036], [-13.374, -2.558, 18.068], [-4.072, -0.649, 18.007], [-4.73, 4.074, 18.071], [-7.4, 0.338, 17.982], [-10.722, 1.282, 18.004], [-3.5, 1.843, 19.079], [-6.842, 2.784, 19.072], [-9.509, -1.004, 19.074], [-6.176, -1.951, 19.078], [-12.831, -0.046, 19.063], [-12.174, -4.747, 19.077], [-2.915, 4.297, 20.096], [-2.264, -0.404, 20.057], [-8.935, 1.476, 20.042], [-5.595, 0.534, 20.043], [-8.254, -3.254, 20.09], [-11.592, -2.309, 20.101], [-10.372, -4.642, 21.072], [-1.704, 1.964, 21.083], [-4.353, -1.816, 21.055], [-5.03, 2.919, 21.052], [-7.698, -0.867, 21.047], [-11.029, 0.076, 21.06], [-3.792, 0.665, 22.086], [-7.126, 1.591, 22.075], [-9.795, -2.193, 22.118], [-10.45, 2.521, 22.115], [-13.13, -1.238, 22.121], [-4.468, 5.371, 22.104], [-3.205, 3.118, 23.18], [-6.585, 4.08, 23.14], [-9.229, 0.311, 23.097], [-5.903, -0.679, 23.087], [-12.551, 1.23, 23.123], [-11.888, -3.501, 23.137]]}, "structure_relaxed_in_r2scan": {"lattice_angstrom": [[-4.002, 5.66, 0.0], [-12.007, -5.66, 0.0], [-4.772, -3.987, 41.208]], "species": ["Ge", "Ge", "Ge", "Ge", "Ge", "Ge", "W", "W", "W", "W", "W", "W", "Ge", "Ge", "Ge", "Ge", "Ge", "Ge", "Ge", "Ge", "Ge", "Ge", "Ge", "Ge", "Be", "Be", "Te", "Be", "Te", "Te", "Te", "Te", "Te", "Te", "Te", "Be", "Be", "Be", "Be", "Be", "Be", "Be", "Be", "Te", "Te", "Te", "Te", "Te", "Te", "Te", "Te", "Be", "Be", "Be", "Be", "Te", "Te", "Te", "Te", "Be", "Be", "Be", "Be", "Te", "Te", "Te", "Te", "Be", "Be", "Be", "Be", "Te", "Te", "Te", "Te", "Be", "Be", "Be", "Be", "Te", "Te", "Te", "Te", "Be", "Be", "Be", "Be", "Te", "Te", "Te", "Te", "Be", "Be", "Be", "Be", "Te", "Te", "Te", "Te", "Be", "Be", "Be", "Be", "Te", "Te", "Te", "Te", "Be", "Be", "Be", "Be", "Be", "Be", "Be", "Te", "Be", "Te", "Te", "Te", "Te", "Be", "Be", "Te", "Te", "Be", "Te", "Be", "Ge", "Ge", "Ge", "Ge", "Ge", "Ge", "Ge", "Ge", "Ge", "Ge", "Ge", "W", "W", "W", "W", "W", "W", "Ge", "Ge", "Ge", "Ge", "Ge", "Ge", "Ge", "Ge", "Ge", "Ge", "Ge", "Ge", "W", "W", "W", "W", "W", "W", "Ge", "Ge", "Ge", "Ge", "Ge", "Ge", "Ge", "Ge", "Ge", "Ge", "Ge", "Ge", "W", "W", "W", "W", "W", "W", "Ge", "Ge", "Ge", "Ge", "Ge", "Ge"], "cartesian_positions_angstrom": [[-12.451, 0.134, -17.227], [-6.46, 2.921, -17.134], [-9.198, -0.793, -16.952], [-5.841, -1.788, -17.07], [-3.16, 1.965, -17.076], [-11.766, -4.605, -17.086], [-11.273, -2.126, -16.245], [-14.655, -1.243, -16.235], [-7.922, -3.042, -16.152], [-1.924, -0.194, -16.061], [-8.443, 1.651, -16.06], [-5.244, 0.653, -16.031], [-3.96, -1.605, -15.198], [-4.688, 3.27, -15.149], [-13.29, -3.276, -15.119], [-7.38, -0.696, -15.038], [-13.026, 0.278, -14.857], [-10.884, -0.531, -14.144], [-15.782, 0.196, -14.242], [-9.85, -3.086, -14.271], [-10.219, 1.849, -14.14], [-6.618, 1.66, -14.06], [-3.454, 0.678, -14.027], [-2.054, 2.471, -12.53], [-6.181, 2.706, -12.025], [-9.835, -2.75, -12.003], [-4.13, 4.118, -11.982], [-10.085, 2.834, -12.075], [-7.917, -1.25, -12.002], [-11.877, -1.466, -11.807], [-4.047, -1.424, -12.009], [-9.941, -4.283, -10.06], [-9.985, 1.457, -10.021], [-5.999, 1.404, -9.976], [-1.97, 1.308, -9.986], [-3.92, 5.606, -10.003], [-7.997, 0.036, -9.966], [-4.02, -0.03, -9.994], [-11.939, 0.031, -9.924], [-9.985, -2.862, -8.032], [-5.99, 2.83, -8.0], [-10.009, 2.831, -8.009], [-1.969, 2.829, -8.007], [-3.975, 4.227, -7.999], [-8.009, -1.418, -8.002], [-11.98, -1.432, -7.984], [-3.997, -1.426, -7.994], [-2.001, 1.415, -6.004], [-10.006, -4.245, -6.004], [-10.006, 1.415, -6.004], [-6.004, 1.415, -6.004], [-12.007, 0.0, -6.004], [-8.005, 0.0, -6.004], [-4.002, 0.0, -6.004], [0.0, 0.0, -6.004], [-12.007, -1.415, -4.002], [-8.005, -1.415, -4.002], [-4.002, -1.415, -4.002], [-4.002, 4.245, -4.002], [-6.004, -2.83, -4.002], [-6.004, 2.83, -4.002], [-2.001, 2.83, -4.002], [-10.006, -2.83, -4.002], [-10.006, 1.415, -2.001], [-6.004, 1.415, -2.001], [-2.001, 1.415, -2.001], [-10.006, -4.245, -2.001], [-4.002, 0.0, -2.001], [0.0, 0.0, -2.001], [-12.007, 0.0, -2.001], [-8.005, 0.0, -2.001], [-4.002, -1.415, 0.0], [-4.002, 4.245, 0.0], [-12.007, -1.415, 0.0], [-8.005, -1.415, 0.0], [-2.001, 2.83, 0.0], [-10.006, -2.83, 0.0], [-6.004, -2.83, 0.0], [-6.004, 2.83, 0.0], [-2.001, 1.415, 2.001], [-10.006, -4.245, 2.001], [-10.006, 1.415, 2.001], [-6.004, 1.415, 2.001], [-12.007, 0.0, 2.001], [-8.005, 0.0, 2.001], [-4.002, 0.0, 2.001], [0.0, 0.0, 2.001], [-12.007, -1.415, 4.002], [-8.005, -1.415, 4.002], [-4.002, -1.415, 4.002], [-4.002, 4.245, 4.002], [-6.004, -2.83, 4.002], [-6.004, 2.83, 4.002], [-2.001, 2.83, 4.002], [-10.006, -2.83, 4.002], [-10.006, 1.415, 6.004], [-6.004, 1.415, 6.004], [-2.001, 1.415, 6.004], [-10.006, -4.245, 6.004], [-4.002, 0.0, 6.004], [0.0, 0.0, 6.004], [-12.007, 0.0, 6.004], [-8.005, 0.0, 6.004], [-12.04, -1.427, 7.981], [-4.028, 4.273, 8.026], [-8.023, -1.412, 8.01], [-4.042, -1.414, 8.002], [-10.025, -2.825, 8.004], [-2.043, 2.833, 8.004], [-6.024, 2.853, 7.99], [-10.036, 2.816, 8.031], [-12.058, 0.004, 9.948], [-4.028, 5.739, 10.021], [-4.097, 0.06, 9.957], [-10.016, -4.202, 10.007], [-8.027, 0.003, 10.01], [-2.082, 1.414, 10.004], [-10.061, 1.372, 10.042], [-6.061, 1.453, 9.981], [-12.075, -1.453, 11.89], [-2.069, 2.888, 11.925], [-6.082, 3.006, 11.83], [-4.226, -1.525, 11.845], [-4.076, 4.367, 12.044], [-10.06, -2.814, 12.087], [-8.009, -1.392, 12.03], [-10.225, 2.595, 12.207], [-10.794, 0.585, 13.842], [-10.199, -4.327, 13.876], [-1.604, 2.067, 14.029], [-6.404, 2.361, 13.947], [-4.132, 1.575, 14.42], [-7.424, 0.182, 14.337], [-3.89, -0.768, 14.356], [-10.379, 2.666, 14.894], [-4.438, 5.061, 14.962], [-9.791, -2.227, 14.982], [-13.099, -1.288, 15.011], [-12.477, 1.088, 15.992], [-11.874, -3.709, 15.954], [-9.264, 0.088, 16.104], [-3.089, 3.039, 16.175], [-6.445, 3.87, 16.146], [-5.82, -0.864, 16.154], [-5.233, 1.649, 16.895], [-8.532, 2.528, 16.804], [-1.972, 0.712, 16.942], [-7.935, -2.109, 16.941], [-11.291, -1.17, 16.991], [-14.611, -0.165, 16.989], [-10.006, -3.47, 18.001], [-13.307, -2.547, 18.031], [-4.004, -0.679, 18.005], [-4.669, 4.082, 18.055], [-7.372, 0.32, 17.981], [-10.694, 1.274, 17.986], [-3.441, 1.828, 19.064], [-6.778, 2.764, 19.056], [-9.463, -1.006, 19.057], [-6.111, -1.94, 19.058], [-12.798, -0.034, 19.044], [-12.13, -4.745, 19.045], [-2.854, 4.312, 20.087], [-2.183, -0.403, 20.062], [-8.876, 1.484, 20.021], [-5.521, 0.538, 20.041], [-8.212, -3.232, 20.054], [-11.537, -2.295, 20.084], [-10.3, -4.631, 21.044], [-1.62, 1.969, 21.078], [-4.293, -1.796, 21.027], [-4.96, 2.937, 21.041], [-7.652, -0.854, 21.016], [-10.986, 0.097, 21.02], [-3.725, 0.691, 22.059], [-7.035, 1.623, 22.026], [-9.716, -2.176, 22.099], [-10.364, 2.542, 22.069], [-13.05, -1.209, 22.086], [-4.388, 5.405, 22.073], [-3.118, 3.149, 23.164], [-6.475, 4.114, 23.139], [-9.147, 0.338, 23.045], [-5.836, -0.638, 23.045], [-12.473, 1.253, 23.101], [-11.823, -3.485, 23.139]]}}], "notes_on_the_results": {"notes": ["the search could add or remove atoms at the chemical potentials given, as if from a reservoir, and the interface energy includes what that gained; had the two crystals been their only source, with pure elements left over, the same cells would give 1.40 J/m², or less if those elements reacted in turn"]}, "run_times": ["structure search with the learned potential PET-MAD, 7 runs (141 to 210 atoms): 636 to 1,081 s each on 16 vCPUs (AMD EPYC).", "r²SCAN relaxation in our DFT code, 4 runs (141 to 196 atoms): 270 to 586 s each on 16 vCPUs (AMD EPYC, Intel Xeon).", "r²SCAN single point in our DFT code (193 atoms): 232 s on 60 vCPUs (AMD EPYC).", "r²SCAN single point in our DFT code, 2 runs (186 to 196 atoms): 222 to 255 s each on 60 vCPUs (AMD EPYC, Intel Xeon).", "r²SCAN single point in our DFT code (141 atoms): 186 s on 16 vCPUs (AMD EPYC)."]}